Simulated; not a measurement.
{"formula": "Hf2Co3Ni4", "space_group": "Fmmm", "property": "magnetocrystalline anisotropy and orbital moments", "method": {"name": "r²SCAN with spin–orbit coupling, in the projected form, by second variation, summed by tetrahedra, without the spins' canting", "program": "dft", "known_error": "On 20 ferromagnetic metals in our tests, given their measured structures and orders, it had the measured easy direction for 16 and the anisotropy constant within a factor of two for 10, but another order can reverse its sign. r²SCAN has no unique form for spins that can tilt. On 60 random magnets with small cells, in the DFT code but with smearing, older PAW data and coarser k-meshes, the spin–orbit part in its multicollinear form, which we trust less, differed from the projected form's by a median of 21%, and had the other sign for 6."}, "notes": ["With so heavy an element, second variation can be a third off a self-consistent result.", "The anisotropy is for 0 K, and includes the dipolar energy. We haven't tested the orbital moments against measurements.", "The remaining notes are on the crystal's structure and ground state.", "r²SCAN puts the magnetic metals Cr, Fe and Co too low in energy beside many of their compounds, so one that has been made can seem unstable, most of all where that element is among its competing phases.", "r²SCAN can give a metal moments that are too large, or that the real one lacks, and can choose the wrong order."], "caution": "The crystal's structure or ground state is in some doubt; see the notes after the results.", "structure": {"cell": {"a": 4.565, "b": 8.2, "c": 12.111}, "sites": [["Hf", "8i", 0, 0, 0.3642], ["Co", "4a", 0, 0, 0], ["Co", "8e", 0.25, 0.25, 0], ["Ni", "16m", 0, 0.1638, 0.1731]], "relaxed_in": "r²SCAN", "starting_structure": "a calculated one from the Alexandria database"}, "values": {"anisotropy_constant_MJ_per_m3": 1.2, "anisotropy_energy_meV_per_magnetic_atom": 0.28, "easy_axis": "c", "hard_axis": "b", "direction_is_clear_of_the_k_point_error": true, "orbital_moments_μB": {"spins along c": {"Hf": -0.007, "Co1": 0.078, "Co2": 0.079, "Ni": 0.005}, "spins along a": {"Hf": -0.018, "Co1": 0.047, "Co2": 0.08, "Ni": 0.011}}}, "ground_state": {"method": "r²SCAN", "program": "dft", "energy_above_hull_meV_per_atom": 27, "magnetic_order": "antiferromagnetic", "kind_of_order_is_decided_in_this_method": false}, "notes_on_the_results": {"notes": ["In the calculated order, spins are parallel out to 4.69 Å, and opposed in all of the Co2–Co2 pairs at 6.06 Å and in none of the Co1–Co2 pairs at 6.06 Å. An element's sites are numbered as they come in the structure. The real crystal's pattern can be another.", "Spin–orbit coupling is added to the collinear state by second variation. In r²SCAN the spin moments within atomic spheres are Hf ±0.12, Co1 ±1.47, Co2 ±1.68, Ni ±0.11 μB.", "The easiest direction is c. Spins along a cost 0.282 meV per magnetic atom more, and along b, the hardest, 0.327. The barrier between the first two is K = 1.20 MJ/m³, to within about 0.03 from the k-points and how they are summed.", "In meV per magnetic atom, the energy along a less that along c is made of +0.327 from spin–orbit coupling in second variation with smearing, +0.006 from removing the smearing and −0.051 from the dipolar fields between the atoms (without a sample's shape). Half the change in each element's spin–orbit energy is Hf +0.113, Co +0.155, Ni +0.041. That splits what two elements cause together equally between them, and would add up to the first part if second order were exact.", "Orbital moments are means over a site's atoms, projected on orthogonalised (Löwdin) atomic orbitals, in second variation, and positive where parallel to the atom's spin.", "The dipolar part is summed over the spin density of the run without spin–orbit coupling. It leaves out each atom's field on itself, taking an atom to be all the points that lie nearest to it. With touching spheres as the atoms, it would be −0.050 meV per magnetic atom, in place of −0.051.", "In its projected form, r²SCAN sees the spin density only along the direction that is being tested, so a tilt of the spins away from that direction has no exchange field. Symmetry lets the spins cant when they lie along some of these directions. The projected form leaves out the energy of that canting, which can exceed the whole anisotropy, and reverse its sign.", "The finest k-mesh has 1,536 points. The directions' energies are summed on it by tetrahedra, which have no smearing but converge more slowly with the k-mesh. The density, the spin and orbital moments and the elements' shares have a Gaussian smearing of 0.1 eV. The PAW data and the cutoff, of 561 eV, are the defaults of the DFT code.", "The remaining notes are on the crystal's structure and ground state.", "The magnetic order is undecided, since the lowest states are too close to rank with confidence."]}, "run_times": {"this_property": ["r²SCAN single point (18 atoms, 192 k-points, spin-polarised): 56 s on 8 vCPUs (Intel Xeon).", "NumPy and SciPy, dipolar sum over the spin density: 11 s on 8 vCPUs (Intel Xeon).", "r²SCAN single point with force-theorem magnetic anisotropy, continued from the converged state (18 atoms, 192 k-points, 1,536-point k-mesh for the non-self-consistent bands, spin-polarised): 23 min on 8 vCPUs (Intel Xeon).", "Together these used 3.2 vCPU-hours."]}}